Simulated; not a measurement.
{"material": "amorphous Ba₀.₅Ta₀.₅O₁.₂₇N₀.₃₂ on 4H-SiC", "family": "amorphous insulators on GaN and silicon carbide", "design": {"channel": "4H-SiC", "host": "Ba", "guest": "Ta", "share": 0.5, "nitrogen": 0.2}, "what": "one cell of amorphous Ba₀.₅Ta₀.₅O₁.₂₇N₀.₃₂", "formula": "Ba18Ta18N12O45", "method": "Quenched from the melt with the learned potential PET-MAD, which also gave the vibrations, and relaxed with its cell in r²SCAN (our DFT code). The gap with vibrations is from one snapshot, so its difference from the gap at rest is noisy. A gap is at Γ. It passes over one filled level for every 20 anions, and up to as many empty ones that are spread over fewer than ten atoms. The optical permittivity is from r²SCAN in VASP.", "check_against_measurements": {"summary": "Barriers for holes were compared with 18 photoemission values from three groups, mostly of simple oxides on GaN. A change of insulator within one group's values was 0.63 eV off, against 1.03 eV for predicting no change, but among the metal oxides alone it was hardly better than predicting no change. Barriers for electrons failed the same check (1.6 eV off, no better than no change), and oxynitrides, the interface's own dipole and the other properties are unchecked.", "properties": {"barrier for holes": {"bar": "missed, with an error in a change of 0.63 eV, where 0.5 was allowed and predicting no change gives 1.03", "least_change_taken_as_resolved": "0.65 eV"}}, "failed": {"barrier for electrons": "an error in a change of 1.63 eV, against a bar of 0.50 and 1.60 for predicting no change"}}, "known_limit": "Against 12 measured cases on GaN and SiC, ten of this method's conduction edges were within about 0.8 eV, as often high as low. MgO's was about 3 eV too low, and that of an oxide of Al and Ti 1.5 eV too high. So a change in the barrier for electrons between insulators was no better than predicting none.", "caveats": ["By our own rule, a cell is partly crystallised if its cations' strongest Bragg peak is over half a perfect crystal's. Glassy ones have 0.15 to 0.4 of it, and some lie between.", "The hybrid's gaps of these glasses can miss those of real films by about 2 eV either way. Silica's is 9.9 eV against a measured 8.9 (Afanas'ev and Stesmans, 2000), and MgO's barriers on GaN are 2.3 eV for holes and 0.1 for electrons, against a measured 1.2 and 2.8 (Supardan and colleagues, 2019)."], "quench_ps": 13.8, "partly_crystallised": false, "density_g_cm3": 6.287, "optical_permittivity_zz": 3.682, "gap_ev": {"r2scan": 3.492, "hse06": 4.37, "dielectric_dependent_pbe0": 5.298, "dielectric_dependent_pbe0_with_vibrations": 5.176}, "cations": {"Ba": {"anions_around": 6.389, "median_bond_angstrom": 2.758}, "Ta": {"anions_around": 4.833, "median_bond_angstrom": 1.912}}, "largest_force_left_ev_angstrom": 0.04, "structure_from_learned_potential": {"lattice_angstrom": [[12.064, 0.0, 0.0], [0.0, 12.064, 0.0], [0.0, 0.0, 12.064]], "sites_fractional": [["O", 0.5313, 0.0188, 0.9481], ["Ba", 0.465, 0.3926, 0.7259], ["N", 0.2694, 0.717, 0.8817], ["Ba", 0.9164, 0.17, 0.7748], ["O", 0.0423, 0.6588, 0.1462], ["O", 0.5686, 0.867, 0.5776], ["N", 0.9807, 0.0531, 0.4189], ["Ta", 0.8813, 0.5959, 0.5002], ["Ba", 0.4819, 0.0078, 0.7401], ["Ba", 0.9572, 0.9908, 0.0509], ["O", 0.8242, 0.4256, 0.3009], ["O", 0.7897, 0.4705, 0.0459], ["Ta", 0.3074, 0.6712, 0.7335], ["Ba", 0.6302, 0.7475, 0.3021], ["O", 0.7781, 0.7903, 0.7682], ["O", 0.87, 0.2015, 0.5626], ["O", 0.2646, 0.0678, 0.9344], ["Ta", 0.4778, 0.4969, 0.3214], ["O", 0.317, 0.1798, 0.2394], ["Ba", 0.2963, 0.948, 0.1105], ["Ta", 0.9403, 0.6995, 0.2511], ["O", 0.8717, 0.3874, 0.8437], ["O", 0.1134, 0.3602, 0.8803], ["N", 0.191, 0.6803, 0.6077], ["O", 0.7311, 0.6098, 0.4688], ["Ta", 0.7236, 0.4341, 0.8528], ["N", 0.3606, 0.4284, 0.2397], ["N", 0.9943, 0.6455, 0.3947], ["Ta", 0.0751, 0.7506, 0.5322], ["O", 0.12, 0.8569, 0.0027], ["Ba", 0.9859, 0.361, 0.0548], ["Ba", 0.2138, 0.6065, 0.2758], ["Ba", 0.4515, 0.634, 0.0195], ["O", 0.2079, 0.5328, 0.0233], ["O", 0.3606, 0.8169, 0.6998], ["N", 0.129, 0.1482, 0.7499], ["O", 0.0354, 0.1661, 0.9635], ["Ta", 0.2575, 0.4293, 0.9204], ["O", 0.486, 0.9821, 0.3871], ["Ba", 0.7222, 0.3531, 0.5062], ["O", 0.7676, 0.1728, 0.3646], ["N", 0.6385, 0.0797, 0.1599], ["Ba", 0.4215, 0.2021, 0.4254], ["O", 0.9202, 0.456, 0.5499], ["O", 0.6606, 0.3235, 0.1771], ["Ta", 0.8415, 0.0747, 0.4789], ["O", 0.1205, 0.0052, 0.2137], ["O", 0.4245, 0.2022, 0.6438], ["O", 0.6865, 0.4446, 0.7017], ["Ba", 0.0335, 0.5139, 0.7496], ["O", 0.4145, 0.4395, 0.9361], ["O", 0.7542, 0.9048, 0.0139], ["O", 0.0317, 0.6522, 0.9139], ["O", 0.2918, 0.0312, 0.6258], ["Ta", 0.2637, 0.1815, 0.6591], ["N", 0.5903, 0.5457, 0.2187], ["Ta", 0.7328, 0.4759, 0.1892], ["N", 0.2559, 0.2942, 0.0318], ["O", 0.5415, 0.8378, 0.1212], ["O", 0.524, 0.3978, 0.4321], ["N", 0.9316, 0.8549, 0.252], ["Ta", 0.8922, 0.862, 0.6962], ["Ta", 0.6088, 0.9763, 0.4781], ["N", 0.1412, 0.8305, 0.4047], ["Ta", 0.1587, 0.7062, 0.9969], ["N", 0.9222, 0.7005, 0.6111], ["Ba", 0.4879, 0.2416, 0.0191], ["Ta", 0.7359, 0.1896, 0.211], ["O", 0.2514, 0.5102, 0.7795], ["Ba", 0.1751, 0.9234, 0.7911], ["O", 0.9484, 0.935, 0.8175], ["Ba", 0.0379, 0.2874, 0.4313], ["Ba", 0.8297, 0.7028, 0.9647], ["O", 0.8284, 0.9784, 0.6136], ["O", 0.6759, 0.581, 0.8834], ["Ba", 0.3461, 0.8468, 0.4958], ["O", 0.045, 0.876, 0.6221], ["O", 0.3008, 0.2723, 0.8057], ["O", 0.2713, 0.7262, 0.1193], ["O", 0.6303, 0.1101, 0.5457], ["O", 0.8006, 0.642, 0.2063], ["Ta", 0.048, 0.9374, 0.3272], ["O", 0.7427, 0.9462, 0.4064], ["O", 0.8653, 0.1837, 0.1354], ["O", 0.4262, 0.634, 0.3718], ["Ta", 0.6184, 0.9573, 0.0591], ["Ta", 0.1766, 0.1926, 0.898], ["Ba", 0.6382, 0.6676, 0.6717], ["O", 0.119, 0.3504, 0.2426], ["O", 0.6294, 0.3191, 0.8892], ["O", 0.2234, 0.2526, 0.5278], ["O", 0.4459, 0.6057, 0.7169], ["Ta", 0.2593, 0.3115, 0.188]]}, "structure_after_r2scan": {"lattice_angstrom": [[12.376, 0.375, -0.283], [0.375, 11.612, -0.343], [-0.283, -0.343, 12.189]], "sites_fractional": [["O", 0.5409, 0.026, 0.96], ["Ba", 0.4834, 0.3517, 0.7296], ["N", 0.29, 0.7237, 0.8725], ["Ba", 0.9083, 0.1705, 0.7734], ["O", 0.0114, 0.602, 0.154], ["O", 0.5732, 0.903, 0.6168], ["N", 0.9696, 0.0379, 0.4158], ["Ta", 0.8778, 0.5976, 0.5059], ["Ba", 0.4431, 0.9899, 0.771], ["Ba", 0.958, 0.9954, 0.0479], ["O", 0.821, 0.4167, 0.2981], ["O", 0.7744, 0.4728, 0.0484], ["Ta", 0.312, 0.6528, 0.7223], ["Ba", 0.6185, 0.7685, 0.315], ["O", 0.7752, 0.7838, 0.7567], ["O", 0.8729, 0.2017, 0.5683], ["O", 0.267, 0.0579, 0.9105], ["Ta", 0.477, 0.5044, 0.322], ["O", 0.3235, 0.1687, 0.2338], ["Ba", 0.2897, 0.9699, 0.1055], ["Ta", 0.9288, 0.6861, 0.2528], ["O", 0.8721, 0.4173, 0.8516], ["O", 0.1197, 0.3682, 0.8915], ["N", 0.1909, 0.6843, 0.6095], ["O", 0.7282, 0.622, 0.4863], ["Ta", 0.7212, 0.4438, 0.8623], ["N", 0.3664, 0.4244, 0.2395], ["N", 0.9804, 0.6478, 0.4016], ["Ta", 0.0717, 0.7485, 0.5267], ["O", 0.1292, 0.8699, 0.9911], ["Ba", 0.9883, 0.3782, 0.0558], ["Ba", 0.2115, 0.6109, 0.2536], ["Ba", 0.4682, 0.6366, 0.02], ["O", 0.2314, 0.5425, 0.022], ["O", 0.3885, 0.7847, 0.6904], ["N", 0.1166, 0.1588, 0.7429], ["O", 0.0457, 0.166, 0.961], ["Ta", 0.27, 0.4245, 0.917], ["O", 0.4866, 0.9881, 0.4131], ["Ba", 0.72, 0.3621, 0.513], ["O", 0.7731, 0.1792, 0.3713], ["N", 0.6739, 0.0785, 0.1613], ["Ba", 0.4114, 0.2183, 0.4281], ["O", 0.9217, 0.4495, 0.542], ["O", 0.6624, 0.3263, 0.1709], ["Ta", 0.8389, 0.0719, 0.4817], ["O", 0.12, 0.0065, 0.2251], ["O", 0.4039, 0.1719, 0.633], ["O", 0.6807, 0.445, 0.7117], ["Ba", 0.0401, 0.5015, 0.7421], ["O", 0.4239, 0.431, 0.9308], ["O", 0.7637, 0.8966, 0.0014], ["O", 0.0533, 0.6562, 0.9103], ["O", 0.2644, 0.0124, 0.6291], ["Ta", 0.2472, 0.174, 0.6519], ["N", 0.5839, 0.5503, 0.2244], ["Ta", 0.7277, 0.4833, 0.1921], ["N", 0.2745, 0.2874, 0.0246], ["O", 0.5636, 0.8376, 0.1212], ["O", 0.5252, 0.408, 0.4329], ["N", 0.9433, 0.8434, 0.2285], ["Ta", 0.8817, 0.8569, 0.6932], ["Ta", 0.6038, 0.0025, 0.5113], ["N", 0.139, 0.8188, 0.4042], ["Ta", 0.1835, 0.7144, 0.9786], ["N", 0.9348, 0.6939, 0.6221], ["Ba", 0.5131, 0.2505, 0.0299], ["Ta", 0.7555, 0.2006, 0.2183], ["O", 0.249, 0.5063, 0.7811], ["Ba", 0.156, 0.9156, 0.7783], ["O", 0.9433, 0.9284, 0.8171], ["Ba", 0.024, 0.2765, 0.4014], ["Ba", 0.8468, 0.6976, 0.9503], ["O", 0.8168, 0.9868, 0.6195], ["O", 0.6586, 0.5957, 0.8922], ["Ba", 0.3419, 0.8471, 0.4957], ["O", 0.0236, 0.8823, 0.6086], ["O", 0.2949, 0.2665, 0.7968], ["O", 0.2736, 0.7421, 0.1154], ["O", 0.6226, 0.156, 0.5482], ["O", 0.7837, 0.6483, 0.2194], ["Ta", 0.0477, 0.9269, 0.3202], ["O", 0.7241, 0.9533, 0.4255], ["O", 0.8864, 0.1946, 0.1554], ["O", 0.418, 0.6482, 0.3721], ["Ta", 0.6361, 0.9538, 0.0599], ["Ta", 0.1742, 0.1935, 0.8905], ["Ba", 0.6069, 0.6737, 0.6787], ["O", 0.1325, 0.3546, 0.2306], ["O", 0.6483, 0.3147, 0.8915], ["O", 0.2036, 0.2454, 0.5229], ["O", 0.4344, 0.5583, 0.69], ["Ta", 0.2696, 0.3073, 0.1801]]}, "run_times": ["r²SCAN and HSE06 on the channel's crystal in our DFT code (8 atoms): 8 s on 16 vCPUs (Intel Xeon).", "melt, quench and vibrations of the glass with PET-MAD, 6 runs (93 atoms): 773 to 3,819 s each on 4 vCPUs (AMD EPYC, Intel Xeon).", "r²SCAN relaxation of the glass in our DFT code, 6 runs (93 atoms): 289 to 1,192 s each on 16 vCPUs (Intel Xeon).", "levels of the glass in our DFT code, once with HSE06 and twice with dielectric-dependent PBE0, 6 runs (93 atoms): 392 to 737 s each on 16 vCPUs (Intel Xeon).", "melt and quench of the insulator on the channel with PET-MAD, 10 runs (267 atoms): 1,171 to 1,638 s each on 16 vCPUs (AMD EPYC).", "r²SCAN relaxation of the stack in our DFT code, 10 runs (363 atoms): 217 to 881 s each on 16 vCPUs (Intel Xeon)."]}